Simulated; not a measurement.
{"formula": "Na2Er2HfS6", "space_group": "C2/m", "property": "refractive index and optical absorption", "method": {"name": "r²SCAN by independent particles, moved to HSE06's gap, without excitons, local fields, phonons or spin–orbit coupling", "program": "our DFT code", "known_error": "We have no test with 4f electrons held in the core, and in our tests on 54 other crystals with direct gaps over 1.2 eV, it missed the refractive index measured below the gap by 3% on average."}, "notes": ["The 4f electrons of Er are held in the core, so every transition from or to them is missing, and the real crystal can absorb light below these onsets.", "Spin–orbit coupling, which is left out, narrows the band gap by an estimated 0.06 eV, but hardly changes the least direct one.", "The onsets share the error of HSE06's gap. In our tests on six semiconductors with 4f electrons in the core, HSE06's gap was narrower than the measured one, mostly an edge of absorption, by 0.35 eV on average and by up to 0.6.", "Coordinates of k are in the reciprocal axes of the conventional cell.", "The remaining notes are on the crystal's structure and ground state.", "Er is calculated as trivalent, with its 4f electrons held in the core, so their moment and levels are left out. Its PAW file is pslibrary's, regenerated with an added f projector that was set by agreement with VASP.", "The gap in r²SCAN is usually too narrow, but the 4f levels that are left out, above all Pr's and Tb's, can really lie inside a wide gap, and make the real one narrower still.", "The ground state's values with spin–orbit coupling are our DFT code's without it, plus the changes that VASP finds in r²SCAN, since our DFT code can't add it with our PAW files that hold 4f electrons in the core."], "structure": {"cell": {"a": 6.694, "b": 11.484, "c": 7.034, "beta": 108.49}, "sites": [["Na", "4g", 0, 0.1692, 0], ["Er", "4h", 0, 0.334, 0.5], ["Hf", "2c", 0, 0, 0.5], ["S", "4i", 0.2414, 0, 0.2821], ["S", "8j", 0.2316, 0.1599, 0.7189]], "relaxed_in": "r²SCAN", "starting_structure": "a calculated one from the Alexandria database"}, "values": {"refractive_index_at_long_wavelengths": 2.29, "electronic_permittivity": 5.26, "refractive_index_at_589_nm": 2.43, "refractive_index_at_589_nm_by_polarisation": {"perpendicular to the ab plane": 2.27, "along a": 2.49, "along b": 2.51}, "birefringence_at_long_wavelengths": 0.183, "birefringence_at_589_nm": 0.236, "abbe_number": 12, "onset_of_direct_absorption_at_1_per_μm_eV": 3.6, "onset_above_band_gap_eV": 0.71, "onset_of_direct_absorption_at_10_per_μm_eV": 3.81, "direct_absorption_at_589_nm_per_μm": 0, "efficiency_of_an_ideal_solar_cell_0.5_μm_thick_by_direct_absorption_percent": 0.8}, "ground_state": {"method": "r²SCAN", "program": "our DFT code", "energy_above_hull_meV_per_atom": 7, "magnetic_order_without_4f_moments": "none"}, "notes_on_the_results": {"notes": ["Every transition is moved up by 0.58 eV, which makes the least direct gap 3.29 eV, as in HSE06. The band gap in HSE06 is 2.89 eV, and without phonons nothing is absorbed between the two.", "The transition across r²SCAN's least direct gap, at a point near k = (0, 0.86, 0), is forbidden or nearly so: its Kane energy 2|p|²/m is under 0.01 eV. The first transition at that point whose mean Kane energy is 1 eV or more lies 0.66 eV higher.", "Direct absorption that is under 1 per μm, but can still matter in a thick piece, begins at the least direct gap of 3.29 eV.", "Some polarisation reaches 1 per μm at 3.54 eV, and at 3.72 eV all of them do, a spread of 0.18 eV. The first polarisation lies at 23° from a and the last along b, 90° apart.", "Up to 10 eV, the mean ε₂, smoothed by 0.1 eV, has peaks of 12 at 4.1 eV, 4.6 at 5.3 eV and 8.3 at 7.3 eV.", "Sunlight (AM1.5G) offers 2.5 mA/cm² above the band gap of 2.89 eV, of which a film 500 nm thick on a mirror, with no reflection at its front, absorbs 0.4 by direct transitions. With only the radiative loss of a perfect absorber with that gap, a film's efficiency would be 0.8%. With so indirect a gap a real film also absorbs with a phonon's help, as silicon does, and could be far more efficient."]}, "run_times": {"this_property": ["Our DFT code, HSE06 single point with band energies (11 atoms, 36 k-points, bands at 5 k-points): 2.0 min on 16 vCPUs (Intel Xeon).", "Our DFT code, r²SCAN single point with independent-particle optics (11 atoms, 84 k-points, 114 bands, k·p interpolation between the k-points): 2.2 min on 4 vCPUs (Intel Xeon).", "Our DFT code, r²SCAN single point with independent-particle optics (11 atoms, 84 k-points, 1 k-point for the optics, 37 empty bands): 46 s on 4 vCPUs (Intel Xeon).", "Together these used 44 vCPU-minutes."]}}